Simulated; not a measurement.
{"formula": "CdS", "space_group": "P6_3mc", "property": "a dopant's or impurity's charge states, levels and formation energy", "of": {"defect": "interstitial Ni"}, "series": ["Guests between the atoms in CdS (P6_3mc)", "Ni between the atoms in different crystals"], "results": {"r²SCAN+rVV10": {"method": {"name": "r²SCAN+rVV10 supercell at one k-point, searched from several starting structures in PBEsol, corrected for its size, and set against HSE06's band edges, with the energies of the states that are stable or nearly so from a larger supercell of 96 atoms", "program": "VASP 6.6.1 for the supercells and the alignment of the band edges, and our DFT code for the host's permittivities, gap in HSE06 and competing phases, with our own scripts for the search, the relaxations and the size correction", "known_error": "As it's run here, against 10 measured levels of interstitials (all in Si or Ge), this method was 0.08 eV off on average, or 7% of the gap (18% at worst), where guessing mid-gap is 27% off. Any that it didn't find in the gap (2) count as at its edge. That passed our mark. The tests of the method as it's run here weren't blind: the calculation, and our rules for which values count, were refined after results on those cases had been seen, though nothing was fitted to them. Formation energies were checked only for 8 interstitial 3d metals in Si, and were 0.43 eV (16%) from measured ones on average, and mostly too low.", "formation_energies": "They are VASP's, all lowered by 0.03 eV, which is our DFT code's difference from it on single points at a charge of +1, each with its own elements. That is because VASP's PAW files here are lighter."}, "values": {"host_band_gap_in_HSE06_eV": 2.23, "stable_charges": [2, 1, 0], "further_charges_may_be_stable": true, "transition_levels": [{"charges": "+2/+1", "above_valence_band_eV": 0.43, "below_conduction_band_eV": 1.8}, {"charges": "+1/0", "above_valence_band_eV": 1.79, "below_conduction_band_eV": 0.44}], "formation_energy_with_fermi_level_at_valence_band_top_eV": {"+2": -0.38, "+1": 0.05, "0": 1.83}, "formation_energy_with_fermi_level_in_mid_gap_eV": 1.16, "growth_for_these_energies": {"favours_the_defect": "most", "chemical_potentials_from_elements_at_0_K_eV": {"Ni": 0.0}, "in_equilibrium_with": ["elemental Ni"]}, "unpaired_electrons": {"+2": 2, "+1": 1, "0": 0}, "capture_of_a_carrier": {"charge_before": 0, "captures": "hole", "zero_phonon_line_eV": 1.79, "relaxation_energy_eV": 0.71, "mean_phonon_energy_meV": null, "huang_rhys_factor": null, "classical_barrier_to_nonradiative_capture_eV": null, "emission_peak_if_radiative_eV": 1.08, "emission_width_at_300_K_eV": 0.46}}, "bader_charges": {"method": "Bader's partition of r²SCAN+rVV10's density in our DFT code, on VASP's structures and spins, in units of e. They are usually much smaller than formal charges.", "by_the_cell's_charge": {"+2": {"guest": 0.75, "nearest_neighbours": [{"element": "S", "count": 3, "mean_charge": -0.91, "in_the_perfect_crystal": -0.94}]}, "+1": {"guest": 0.45, "nearest_neighbours": [{"element": "Cd", "count": 1, "mean_charge": 0.92, "in_the_perfect_crystal": 0.94}, {"element": "S", "count": 3, "mean_charge": -0.94, "in_the_perfect_crystal": -0.94}]}, "0": {"guest": 0.12, "nearest_neighbours": [{"element": "Cd", "count": 1, "mean_charge": 0.84, "in_the_perfect_crystal": 0.94}, {"element": "S", "count": 2, "mean_charge": -0.92, "in_the_perfect_crystal": -0.94}]}}}, "second_code": {"method": "Our DFT code repeated the stable states in r²SCAN+rVV10 as single points on VASP's structures and spins, with its own PAW files and its own energies of the elements. It then searched each for a lower electronic state, with the spin free and the atoms held. The structures, the band edges, any change in a larger supercell and any hydrogen-like estimate are taken from the first calculation, so those aren't checked.", "levels_above_valence_band": {"(+2/+1)": {"VASP_eV": 0.43, "dft_eV": 0.46, "difference_as_percent_of_the_gap": 1.5}, "(+1/0)": {"VASP_eV": 1.79, "dft_eV": 1.82, "difference_as_percent_of_the_gap": 1.4}}, "formation_energy_from_the_elements_in_mid_gap": {"VASP_eV": 1.19, "dft_eV": 1.16, "difference_as_percent": -2.4}, "search_by_charge": {"+2": "It found no state more than 0.05 eV lower.", "+1": "It found no state more than 0.05 eV lower.", "0": "It found no state more than 0.05 eV lower."}}, "g0w0": {"method": "Our DFT code ran G₀W₀ from r²SCAN, without spin–orbit coupling, on the host's own cell, with a k-mesh of 4×4×3, and on the defect's closed shells, with the supercell's 48 sites and one k-point. A closed shell's quasiparticle gives the level with the atoms held, and our own code corrects that for the cell's size, taking its charge as a point. VASP's energy of the relaxation that follows is added where an electron leaves, and subtracted where one arrives. A level that takes several electrons at once is the mean of its steps. These levels weren't converged in the cell's size or checked against measurements, and a d or f level can depend strongly on the functional from which G₀W₀ starts.", "host's_gap_eV": 2.5, "levels": {"(+1/0)": {"r²SCAN+rVV10's_level_as_percent_of_HSE06's_gap": 80, "G₀W₀'s_level_above_its_valence_band_eV": 2.35, "as_percent_of_its_gap": 94, "steps": [{"from_charge": 0, "to_charge": 1, "G₀W₀'s_level_with_the_atoms_held_eV": 1.71, "r²SCAN+rVV10's_relaxation_energy_eV": 0.71, "change_in_a_larger_supercell_eV": -0.06}]}}}}, "HSE06": {"method": {"name": "HSE06 supercell at one k-point, with the atoms relaxed from where r²SCAN+rVV10 left them after a search in PBEsol, and also from where the other hybrid did, and corrected for its size, with r²SCAN+rVV10's changes of energy in a larger supercell of 96 atoms", "program": "Our DFT code, after the semilocal runs in VASP 6.6.1, with our own scripts for the search, the relaxations and the size correction", "known_error": "As it's run here, against 9 measured levels of interstitials (all in Si or Ge), this method was 0.13 eV off on average, or 12% of the gap (28% at worst), where guessing mid-gap is 26% off. Any that it didn't find in the gap (2) count as at its edge. That missed our pass mark, since it lacked over a fifth of the levels. It gave no value for 1 more. The tests of the method as it's run here weren't blind: the calculation, and our rules for which values count, were refined after results on those cases had been seen, though nothing was fitted to them."}, "values": {"host_band_gap_eV": 2.23, "stable_charges": [2, 1, 0], "further_charges_may_be_stable": true, "transition_levels": [{"charges": "+2/+1", "above_valence_band_eV": 0.43, "below_conduction_band_eV": 1.79}, {"charges": "+1/0", "above_valence_band_eV": null, "below_conduction_band_eV": null}]}}, "DD-RSH-CAM": {"method": {"name": "DD-RSH-CAM supercell at one k-point, with the atoms relaxed from where r²SCAN+rVV10 left them after a search in PBEsol, and also from where the other hybrid did, and corrected for its size, with r²SCAN+rVV10's changes of energy in a larger supercell of 96 atoms", "program": "Our DFT code, after the semilocal runs in VASP 6.6.1, with our own scripts for the search, the relaxations and the size correction", "known_error": "As it's run here, against 9 measured levels of interstitials (all in Si or Ge), this method was 0.23 eV off on average, or 20% of the gap (54% at worst), and mostly too high, where guessing mid-gap is 26% off. Any that it didn't find in the gap (2) count as at its edge. That missed our pass mark, since it lacked over a fifth of the levels. It gave no value for 1 more. The tests of the method as it's run here weren't blind: the calculation, and our rules for which values count, were refined after results on those cases had been seen, though nothing was fitted to them."}, "values": {"host_band_gap_eV": 2.81, "stable_charges": [2, 1, 0], "further_charges_may_be_stable": true, "transition_levels": [{"charges": "+2/+1", "above_valence_band_eV": 2.0, "below_conduction_band_eV": 0.81}, {"charges": "+1/0", "above_valence_band_eV": null, "below_conduction_band_eV": null}], "capture_of_a_carrier": {"charge_before": 1, "captures": "hole", "zero_phonon_line_eV": 2.0, "relaxation_energy_eV": 0.88, "mean_phonon_energy_meV": null, "huang_rhys_factor": null, "classical_barrier_to_nonradiative_capture_eV": null, "emission_peak_if_radiative_eV": 1.12, "emission_width_at_300_K_eV": null}}}}, "formation_energy_from_the_elements_in_mid_gap": {"about": "The guest comes from its element at 0 K, and any atom that it replaces returns to its own, so no compound limits their chemical potentials. The Fermi level is in the middle of HSE06's gap, and each method has its own lowest charge there. The elements have r²SCAN's structures and magnetic orders in each method, but for weak moments and moves worth under 0.05 eV, and any change that r²SCAN found in a larger supercell is added in each. Unless it's noted otherwise, the r²SCAN and rev-vdW-DF2 values are VASP's, shifted by our DFT code's difference from it on single points in r²SCAN. The HSE06 value comes from the same code and supercells as its levels, with no dispersion forces. The rev-vdW-DF2 value comes from single points in VASP on r²SCAN's structures and spins, at each charge within 0.5 eV of the lowest in r²SCAN. HSE06's and rev-vdW-DF2's formation energies haven't been checked against measurements.", "r²SCAN+rVV10": {"program": "VASP, shifted towards our DFT code", "charge": 1, "energy_eV": 1.16}, "HSE06": {"no_value": "It isn't settled in this method."}, "rev-vdW-DF2": {"program": "VASP, shifted towards our DFT code", "charge": 1, "energy_eV": 1.4}, "agreement": {"on_the_sign": "they agree", "spread_eV": 0.24, "spread_as_percent_of_the_mean_size": 19}}, "explaining_quantities": {"about": "These are for the first supercell, and the charges that came out stable, except those whose energy is only an estimate. Each functional relaxes from the last one's structure, and stops once it's predicted to gain under 8 meV more (16 in r²SCAN, after its first step), so distances may be a few hundredths of an Å off its own minimum, or still the last one's. One k-point can split bonds that should be equal, by as much as 6% for a soft centre in a narrow gap, and so a splitting of that size doesn't show a real distortion. A guest's move off its site may be false too. Orbitals are Kohn–Sham ones at the supercell's one k-point, which misses the band edges, and count from that functional's own valence-band top with no correction for the cell's charge, so they aren't transition levels. The nearest atoms needn't all be bonded.", "host_band_edges_on_r²SCAN+rVV10's_structure_with_the_mean_potentials_aligned": {"r²SCAN+rVV10": {"valence_band_top_eV": 0.0, "conduction_band_bottom_eV": 1.6}, "HSE06": {"valence_band_top_eV": -0.38, "conduction_band_bottom_eV": 1.85}}, "host_static_permittivity_in_r²SCAN_principal_values": [8.5, 8.5, 9.1], "r²SCAN+rVV10": {"moments_and_shares": "within VASP's atomic spheres", "by_charge": {"+2": {"nearest_atoms_Å": {"S": [2.27, 2.27, 2.27], "Cd": [3.0]}, "largest_move_of_a_host_atom_Å": 0.32, "the_cell's_moment_μB": 2, "moment_on_the_guest_μB": 1.36, "highest_filled_orbital": {"eV": -0.25, "percent_on_the_guest": 2}, "lowest_empty_orbital": {"eV": 0.49, "percent_on_the_guest": 78}}, "+1": {"nearest_atoms_Å": {"S": [2.25, 2.26, 2.29], "Cd": [2.74, 2.79, 2.79]}, "largest_move_of_a_host_atom_Å": 0.25, "the_cell's_moment_μB": 1, "moment_on_the_guest_μB": 0.83, "highest_filled_orbital": {"eV": 0.53, "percent_on_the_guest": 94}, "lowest_empty_orbital": {"eV": 1.69, "percent_on_the_guest": 82}}, "0": {"no_atom_moved_in_this_functional": true, "nearest_atoms_Å": {"S": [2.11, 2.14], "Cd": [2.44, 2.62]}, "largest_move_of_a_host_atom_Å": 0.49, "the_cell's_moment_μB": 0, "highest_filled_orbital": {"eV": 1.29, "percent_on_the_guest": 88}, "lowest_empty_orbital": {"eV": 2.57, "percent_on_the_guest": 7}}}}, "HSE06": {"moments_and_shares": "Hirshfeld's and Voronoi's, in our DFT code", "by_charge": {"+2": {"nearest_atoms_Å": {"S": [2.26, 2.26, 2.26], "Cd": [3.04]}, "largest_move_of_a_host_atom_Å": 0.29, "the_cell's_moment_μB": 2, "moment_on_the_guest_μB": 1.56, "highest_filled_orbital": {"eV": -0.26, "percent_on_the_guest": 1}, "lowest_empty_orbital": {"eV": 1.84, "percent_on_the_guest": 70}}, "+1": {"nearest_atoms_Å": {"S": [2.28, 2.28, 2.32], "Cd": [2.76, 2.79, 2.8]}, "largest_move_of_a_host_atom_Å": 0.25, "the_cell's_moment_μB": 1, "moment_on_the_guest_μB": 0.89, "highest_filled_orbital": {"eV": -0.03, "percent_on_the_guest": 41}, "lowest_empty_orbital": {"eV": 3.09, "percent_on_the_guest": 2}}}}, "DD-RSH-CAM": {"moments_and_shares": "Hirshfeld's and Voronoi's, in our DFT code", "by_charge": {"+2": {"nearest_atoms_Å": {"S": [2.55, 2.56, 2.56, 2.77, 2.81, 2.82], "Cd": [2.99, 2.99, 3.0]}, "largest_move_of_a_host_atom_Å": 0.43, "the_cell's_moment_μB": 2, "moment_on_the_guest_μB": 1.83, "highest_filled_orbital": {"eV": -0.28, "percent_on_the_guest": 0}, "lowest_empty_orbital": {"eV": 3.58, "percent_on_the_guest": 4}}, "+1": {"nearest_atoms_Å": {"S": [2.32, 2.33, 2.36], "Cd": [2.81, 2.82, 2.83]}, "largest_move_of_a_host_atom_Å": 0.24, "the_cell's_moment_μB": 1, "moment_on_the_guest_μB": 0.97, "highest_filled_orbital": {"eV": -0.23, "percent_on_the_guest": 1}, "lowest_empty_orbital": {"eV": 3.7, "percent_on_the_guest": 2}}}}}, "structure": {"host": {"relaxed_in": "r²SCAN+rVV10", "relaxed_by": "our DFT code", "cell": {"a": 4.144, "c": 6.736}, "sites": [["Cd", "2b", "1/3", "2/3", 0], ["S", "2b", "1/3", "2/3", 0.3768]], "starting_structure": "a measured one from the Crystallography Open Database"}, "defect_in_r²SCAN+rVV10": {"supercell_vectors_Å": [[8.287, 0.0, -6.736], [-4.144, 7.177, -6.736], [4.144, 7.177, 6.736]], "the_16_nearest_atoms_from_the_guest_by_charge_Å": {"+2": [["S", 0.0, 2.23, 0.41], ["S", -1.93, -1.12, 0.42], ["S", 1.93, -1.11, 0.41], ["Cd", -2.29, 1.32, 1.42], ["Cd", 0.0, -2.64, 1.42], ["Cd", 2.3, 1.32, 1.41], ["Cd", -0.03, 2.4, -2.21], ["Cd", 2.08, -1.21, -2.21], ["Cd", -2.09, -1.23, -2.2], ["S", 2.05, 1.19, -2.96], ["S", -2.09, 1.17, -2.96], ["S", 0.0, -2.4, -2.96], ["S", 2.07, 1.19, 3.87], ["S", -2.09, 1.2, 3.87], ["S", -0.02, -2.41, 3.88], ["S", 0.01, -4.88, 0.4]], "+1": [["S", -0.04, 2.25, 0.04], ["S", 1.93, -1.16, 0.03], ["S", -1.98, -1.15, 0.02], ["Cd", 2.2, 1.26, 1.05], ["Cd", -2.26, 1.23, 1.05], ["Cd", -0.05, -2.58, 1.06], ["Cd", -0.07, 2.33, -2.53], ["Cd", 2.01, -1.21, -2.54], ["Cd", -2.1, -1.24, -2.54], ["S", 2.02, 1.18, -3.34], ["S", -2.14, 1.15, -3.35], ["S", -0.03, -2.44, -3.35], ["S", 2.04, 1.16, 3.53], ["S", -2.13, 1.18, 3.53], ["S", -0.06, -2.44, 3.54], ["S", 4.16, 2.39, 0.06]], "0": [["S", -0.12, -0.75, -1.97], ["S", -0.09, 1.61, 1.41], ["Cd", -0.12, 2.01, -1.39], ["Cd", -0.19, -0.78, 2.5], ["Cd", 1.95, -1.81, -0.98], ["Cd", -2.14, -1.82, -0.92], ["S", 1.92, -1.91, 1.56], ["S", -2.25, -1.99, 1.61], ["S", 2.07, 3.0, -1.95], ["Cd", 1.95, 2.82, 2.35], ["Cd", -2.17, 2.78, 2.29], ["S", -2.3, 3.02, -1.93], ["Cd", 4.03, 1.69, -1.01], ["S", 4.04, -0.69, -1.85], ["Cd", -0.14, -0.73, -4.56], ["S", 4.03, 1.67, 1.52]]}}}, "notes": {"on all the methods": ["Charges from +4 to 0 were calculated, in a supercell of 48 atoms whose images lie 10.7 Å apart. There, at one mean-value k-point, away from Γ, VASP relaxed 52 defect structures with PBEsol, and then, with r²SCAN+rVV10, the best at each charge that the defect held. A relaxation stops, often at its first step in the second functional, once it is predicted to gain under 4 meV more in the first or 8 meV in the second (16 after its first step), and that gain is counted. One that runs out of steps may have up to 50 meV left. The size correction (after Kumagai and Oba) uses a static permittivity of 8.5 to 9.1 by axis. Of the structures in PBEsol, 20 began from random places, at charges of +2, +1 and 0. Where PBEsol left other forms near the best there, the lowest few were relaxed in r²SCAN+rVV10 too. Last, two in PBEsol began from the best structure of a nearby charge. That stage, with its finds carried to nearby charges, lowered the first supercell's own state by 0.07 eV at 0. Since the first supercell's size can decide between close structures, one more of them, at a charge of +2, was relaxed in r²SCAN+rVV10 in a larger one too. No clearly lower state came of that.", "Only its likeliest places and some random ones were calculated, so a lower one may have been missed.", "A guest that takes a host atom's site, and leaves that atom between the others, can count as this defect too, but the search often misses such forms. The values aren't compared with those of the two as separate defects, which may cost less.", "Only the nearest neighbours are listed, so longer bonds may be left out.", "Every value leaves out spin–orbit coupling, which in r²SCAN+rVV10 hardly changes the host's gap.", "The host was relaxed with its symmetry kept. On a coarser k-mesh that both codes took, VASP's gap with the supercell's PAW files differs from our DFT code's in HSE06 by −0.007 eV (−0.3%), and in DD-RSH-CAM by +0.011 eV (+0.4%).", "DD-RSH-CAM's share of exact exchange comes from the electronic permittivity in r²SCAN, and wasn't made self-consistent. Fitted to the screening in the random-phase approximation on r²SCAN's bands, its inverse range is 1.25 Å⁻¹.", "The search can still miss a lower structure. In 91 settled defects of a random sample, twelve further random starting structures at each charge that they held lowered the least energy at some Fermi level by over 0.1 eV in 11, in r²SCAN's first supercell. The median of those falls was 0.4 eV (17% of the gap), and the largest 1.9 eV. Counting unstable charges too, 27 of 424 states fell by over 0.1 eV. This record's values include no such further random structures.", "At a charge of 0, the stage with random starts replaced the search's earlier state, for a gain of under 0.5 eV. That earlier state didn't go on to any larger supercell or hybrid, where it could be the lower. ", "To scale any error here, 0.1 eV is 4.5% of this crystal's gap in HSE06. The tests and other runs of ours that the methods' notes cite mostly used earlier builds of the programs."], "on r²SCAN+rVV10": ["Aligned by the mean electrostatic potential, HSE06's valence-band top lies 0.38 eV below r²SCAN+rVV10's, and its conduction-band bottom 0.26 eV above r²SCAN+rVV10's, whose gap is 1.60 eV with the supercell's settings. Unless it is said below, a deep level stays put while those edges move, so its depth changes by that edge's shift.", "With r²SCAN+rVV10, VASP also relaxed the states that are stable or nearly so in a larger supercell, of 96 atoms whose images lie 13.5 Å apart, and corrected them likewise. That changed their energies by +0.04 eV at +2, +0.02 eV at +1 and −0.04 eV at 0. The results include those changes, while the structures and the relaxation that follows a capture are the first cell's. Any other charge takes the change of the nearest one that was repeated. Counting from the valence-band top, the first cell alone gave (+2/+1) at 0.44 eV; (+1/0) at 1.85 eV.", "At a charge of +2, with two unpaired electrons and 77% of the atoms' spin on one Ni, it has 3 S at 2.27 Å. At a charge of +1, with one unpaired electron and 86% of the atoms' spin on one Ni, it has 3 S at 2.25 to 2.29 Å and 1 Cd at 2.74 Å. At a charge of 0, it has 2 S at 2.11 to 2.14 Å and 1 Cd at 2.44 Å.", "The atoms then rearrange, by 20.0 amu^½ Å in mass-weighted distance, and give 0.71 eV to phonons, so the emission peaks at 1.08 eV. Of that relaxation, 0.14 eV is the correction for the cell's size, mostly for the ions' polarisation beyond it. The motion and its forces are only those within the cell. An atom moves by 1.5 Å or more, even to the nearest copy of the final structure. Any error in HSE06's gap passes into these energies. One pair of parabolas doesn't describe so long a move, so the phonons' energy, the Huang–Rhys factor and the barrier can't be trusted. This isn't the light of a transition within Ni's own d or f shells, which wasn't calculated. In our tests of an earlier version of this method in GaN, emission peaks were 0.15 to 0.9 eV too low, or 4 to 26% of its gap.", "Where Ni has a partly filled d or f shell, its levels are less sure, since r²SCAN misplaces such a shell. No run was made at a negative charge, since the search stops where PBEsol shows no level of the defect's own for more electrons, so such a state isn't ruled out.", "No formation energy is given at a charge of +4, where the spin that lay lowest in PBEsol had some of its charge in a band, so that the one that was kept may be an excited state.", "With the Fermi level less than 0.19 eV above the valence-band top its energy is below zero, so it would form until it had pushed the Fermi level back.", "The chemical potentials rest on energies at 0 K in r²SCAN+rVV10, by our DFT code, of the elements, the host and any competing phases, each relaxed within its symmetry and searched for lower magnetic states in small cells. Those phases were picked from lists of known and predicted crystals by earlier calculations and learned potentials' estimates, so one may have been missed. Unmeasured cells that seem to be only the host with a little of the guest weren't counted."], "on HSE06": ["Our DFT code then relaxed the perfect cell and six of the defect's structures in HSE06, on the same lattice but without dispersion forces. The perfect cell's atoms hardly moved. The valence-band top and the gap of 2.23 eV are HSE06's by our DFT code for the crystal's own cell, whose atoms were relaxed likewise, but on a k-mesh and with its symmetry kept. That hardly changed the gap.", "At each structure's end our DFT code searched for a lower electronic state, with the net spin free. The atoms were held in that search, so it can miss a state that is lower only once they have moved. At a charge of +4 it found a state 0.40 eV lower, with a net moment of 0.0 μB, which isn't counted, since a carrier is in a band or a wide orbital there, which gains too much by exchange with itself in so small a cell.", "At a charge of +2 the defect was also relaxed from the structure and spin that it has in DD-RSH-CAM, which gave no clearly lower state that it holds tightly.", "With r²SCAN+rVV10, VASP also relaxed the states that are stable or nearly so in a larger supercell, of 96 atoms whose images lie 13.5 Å apart, and corrected them likewise. That changed their energies by +0.04 eV at +2, +0.02 eV at +1 and −0.04 eV at 0. HSE06 wasn't run in that cell, and its energies at those charges are given the same changes. Any other charge takes the change of the nearest one that was repeated.", "It isn't known whether the defect can turn negative.", "At a charge of +2, with two unpaired electrons and 78% of the atoms' spin on one Ni, it has 3 S at 2.26 Å. At a charge of +1, with one unpaired electron and 87% of the atoms' spin on one Ni, it has 3 S at 2.28 to 2.32 Å and 1 Cd at 2.76 Å.", "At a charge of 0 it can rearrange, but the best such structure that was found misses being stable by 0.12 eV where it comes nearest: it has 2 S at 2.11 to 2.15 Å and 1 Cd at 2.42 Å.", "The defect's own relaxation in HSE06 gained 0.01 eV at +4, 0.05 eV at +2, 0.03 eV at +1 and 0.02 eV at 0.", "Of that relaxation, 0.10 eV is the correction for the cell's size, mostly for the ions' polarisation beyond it. The motion and its forces are only those within the cell. By the forces that set off that motion, the phonons' mean energy is 24 meV, and so the Huang–Rhys factor is 21. That makes the band 0.26 eV wide at half its height in the cold, and 0.40 eV at 300 K. The two states' parabolas cross 0.81 eV up, which is the classical barrier to capture without light. Any error in HSE06's gap passes into these energies. Stiff modes rule the phonons' mean energy, so the Huang–Rhys factor is a lower bound. This isn't the light of a transition within Ni's own d or f shells, which wasn't calculated. This hybrid's light, as it's calculated here, wasn't checked against measurement.", "Where Ni has a partly filled d or f shell, its levels are less sure, since its starting structures and spins come from semilocal functionals, and a hybrid too can misplace such a shell.", "These further numbers aren't settled. By HSE06's own states, at +4, +2, +1 and 0, (+1/0) lies 0.09 eV inside the conduction band."], "on DD-RSH-CAM": ["Our DFT code then relaxed the perfect cell and seven of the defect's structures in DD-RSH-CAM, on the same lattice but without dispersion forces. The perfect cell's atoms hardly moved. The valence-band top and the gap of 2.81 eV are DD-RSH-CAM's by our DFT code for the crystal's own cell, whose atoms were relaxed likewise, but on a k-mesh and with its symmetry kept. That hardly changed the gap. DD-RSH-CAM's share of exact exchange falls from 100% at short range to 18% at long range, which is the inverse of the crystal's electronic permittivity, and is half way between at 0.4 Å.", "At each structure's end our DFT code searched for a lower electronic state, with the net spin free. The atoms were held in that search, so it can miss a state that is lower only once they have moved. At a charge of 0 the state that counts is that search's, with opposed moments and no net spin, and lies 0.47 eV below the state with no net spin from which the search began, which is part of its gain on relaxing.", "At a charge of +2 the defect was also relaxed from the structure and spin that it has in HSE06, which gave no clearly lower state that it holds tightly. At a charge of 0 the defect was also relaxed from the structure and spin that it has in HSE06, which gave no clearly lower state that it holds tightly.", "With r²SCAN+rVV10, VASP also relaxed the states that are stable or nearly so in a larger supercell, of 96 atoms whose images lie 13.5 Å apart, and corrected them likewise. That changed their energies by +0.04 eV at +2, +0.02 eV at +1 and −0.04 eV at 0. DD-RSH-CAM wasn't run in that cell, and its energies at those charges are given the same changes. Any other charge takes the change of the nearest one that was repeated.", "As the Fermi level rises through the gap, the defect's charge goes from +2 to +1, then 0. (+2/+1) lies 2.00 eV above the valence-band top and 0.81 eV below the conduction-band bottom. (+1/0) isn't settled: at a charge of 0, a further electron may well be held like the one before it, but this method can't show by how much. It isn't known whether the defect can turn negative.", "That puts (+2/+1) 1.80 eV and (+1/0) 0.44 eV below HSE06's conduction-band bottom.", "At a charge of +2, with two unpaired electrons and 92% of the atoms' spin on one Ni, it has 6 S at 2.55 to 2.82 Å and 3 Cd at 3.00 Å. At a charge of +1, with one unpaired electron and 94% of the atoms' spin on one Ni, it has 3 S at 2.32 to 2.36 Å and 3 Cd at 2.82 Å.", "In DD-RSH-CAM some of the charge is in a band at a charge of +4, so that state is left out.", "The defect's own relaxation in DD-RSH-CAM gained 0.31 eV at +2, 0.10 eV at +1 and 0.59 eV at 0.", "At a charge of +1 the defect can capture a hole from the valence-band top, which frees 2.00 eV. The atoms then move, by 14.0 amu^½ Å in mass-weighted distance, and give 0.88 eV to phonons, so the emission peaks at 1.12 eV. Of that relaxation, 0.19 eV is the correction for the cell's size, mostly for the ions' polarisation beyond it. The motion and its forces are only those within the cell. Any error in DD-RSH-CAM's gap passes into these energies. So this capture's relaxation may include a step from one well to another, which one pair of parabolas doesn't describe, and no phonon energy, Huang–Rhys factor, barrier or width is given. This isn't the light of a transition within Ni's own d or f shells, which wasn't calculated. This hybrid's light, as it's calculated here, wasn't checked against measurement.", "Where Ni has a partly filled d or f shell, its levels are less sure, since its starting structures and spins come from semilocal functionals, and a hybrid too can misplace such a shell.", "These further numbers aren't settled. By DD-RSH-CAM's own states, at +4, +2, +1 and 0, (+1/0) lies 0.82 eV inside the conduction band."]}, "run_times": ["HSE06 single point, with a search for lower states, in our DFT code, 2 runs (48 to 49 atoms): 313 to 2,686 s each on 8 vCPUs (Intel Xeon).", "HSE06 relaxation, with a search for lower states, in our DFT code, 7 runs (48 to 49 atoms): 149 to 1,556 s each on 8 vCPUs (AMD EPYC, Intel Xeon).", "HSE06 band edges of the host in our DFT code (4 atoms): 19 s on 16 vCPUs (Intel Xeon).", "HSE06 relaxation of the host's own cell in our DFT code (4 atoms): 7 s on 8 vCPUs (AMD EPYC).", "DD-RSH-CAM single point, with a search for lower states, in our DFT code, 2 runs (48 to 49 atoms): 249 to 1,057 s each on 8 vCPUs (AMD EPYC).", "DD-RSH-CAM relaxation, with a search for lower states, in our DFT code, 10 runs (48 to 49 atoms): 168 to 7,734 s each on 8 vCPUs (AMD EPYC, Intel Xeon).", "DD-RSH-CAM band edges of the host in our DFT code (4 atoms): 16 s on 16 vCPUs (Intel Xeon).", "DD-RSH-CAM relaxation of the host's own cell in our DFT code (4 atoms): 24 s on 8 vCPUs (Intel Xeon).", "HSE06 single point of a reference in our DFT code (1 atoms): 94 s on 8 vCPUs (AMD EPYC).", "r²SCAN+rVV10 single point, with a search for lower states, in our DFT code, 4 runs (48 to 49 atoms): 97 to 451 s each on 8 vCPUs (AMD EPYC, Intel Xeon).", "r²SCAN+rVV10 single point of a reference in our DFT code (1 atoms): 5 s on 8 vCPUs (AMD EPYC).", "G₀W₀ of the host in our DFT code (4 atoms): 13 s on 16 vCPUs (Intel Xeon).", "G₀W₀ of a doped supercell in our DFT code (49 atoms): 79 s on 16 vCPUs (Intel Xeon)."]}